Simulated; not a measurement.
{"formula": "K3VS4", "space_group": "Pnma", "property": "band gap", "method": {"name": "HSE06, without phonons or spin–orbit coupling, but for the values that name the coupling", "program": "dft", "known_error": "We have no test on such crystals, and in our tests on other compounds of early transition metals HSE06 was usually wider than the measured gap, mostly an edge of absorption, by 0.4 to 1.0 eV."}, "values": {"band_gap_eV": 2.6, "gap_type": "direct", "valence_top_at": "Γ", "conduction_bottom_at": "Γ", "least_direct_gap_eV": 2.6, "band_gap_with_spin_orbit_eV": 2.6}, "structure": {"cell": {"a": 9.075, "b": 10.456, "c": 9.077}, "sites": [["K", "4c", 0.1398, 0.25, 0.0886], ["K", "8d", 0.0507, 0.5437, 0.2924], ["V", "4c", 0.2163, 0.25, 0.5165], ["S", "4c", -0.0024, 0.25, 0.4232], ["S", "4c", 0.199, 0.25, 0.752], ["S", "8d", 0.1692, 0.5805, 0.9494]], "relaxed_in": "r²SCAN+rVV10", "starting_structure": "a measured one from the Crystallography Open Database"}, "ground_state": {"method": "r²SCAN+rVV10", "program": "dft", "energy_above_hull_meV_per_atom": 0, "band_gap_eV": 1.84, "magnetic_order": "none"}, "notes_on_the_results": {"notes": ["Spin–orbit coupling doesn't change the gap in r²SCAN on this structure, and so is taken not to change HSE06's."]}, "run_times": {"this_property": ["HSE06 single point with band energies (32 atoms, 8 k-points, bands at 4 k-points): 35 s on 32 vCPUs (AMD EPYC).", "r²SCAN single point (32 atoms, 3×3×3 k-mesh): 25 s on 4 vCPUs (AMD EPYC).", "r²SCAN single point (32 atoms, 54 k-points): 22 s on 16 vCPUs (AMD EPYC).", "r²SCAN single point with band energies, 2 runs (32 atoms, 3×3×3 k-mesh): 14 s (bands at 4 k-points) and 29 s (bands at 47 k-points) on 16 vCPUs (AMD EPYC).", "r²SCAN+SOC single point with band energies (32 atoms, 3×3×3 k-mesh, with a search for the band edges over many further k-points): 41 s on 16 vCPUs (AMD EPYC).", "Together these used 49 vCPU-minutes.", "Of these, the runs added for a study of the band edges with spin–orbit coupling (methods run: r²SCAN, r²SCAN+SOC) used 30 vCPU-minutes.", "A calculation may also rest on runs that weren't added for it."]}}